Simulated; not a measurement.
{"formula": "RbGdP4O12", "space_group": "P2_1/c", "property": "band gap and magnetic moments under pressure", "method": {"name": "r²SCAN, from cells of slightly less and more volume with the shape and atoms relaxed, at 0 K", "program": "dft", "known_error": "In our tests of r²SCAN on nine mostly stiff crystals without moments, the gap's dE/d ln V was on average 1.0 eV from the measured one and its dE/dP 7 meV per GPa, though a soft crystal's error per GPa can be many times that, and those tests say nothing of a magnet's slopes."}, "notes": ["The remaining notes are on the crystal's structure and ground state.", "The gap in r²SCAN is typically 20 to 30% too narrow, by our tests.", "r²SCAN can choose the wrong magnetic order, or give one to a crystal that really has none."], "caution": "The crystal's structure or ground state is in some doubt; see the notes after the results.", "structure": {"cell": {"a": 10.383, "b": 8.962, "c": 12.834, "beta": 124.71}, "sites": [["Rb", "4e", 0.2387, 0.0664, 0.0434], ["Gd", "4e", 0.3159, 0.7273, 0.8167], ["P", "4e", 0.0246, 0.0253, 0.2768], ["P", "4e", 0.1979, 0.6068, 0.0225], ["P", "4e", 0.3228, 0.172, 0.363], ["P", "4e", 0.3864, 0.0941, 0.7408], ["O", "4e", 0.0382, 0.5462, 0.8979], ["O", "4e", 0.0694, 0.5853, 0.7156], ["O", "4e", 0.1334, 0.5937, 0.3043], ["O", "4e", 0.154, 0.1558, 0.3401], ["O", "4e", 0.1614, 0.7092, 0.0938], ["O", "4e", 0.2647, 0.0496, 0.5958], ["O", "4e", 0.2761, 0.208, 0.7534], ["O", "4e", 0.2997, 0.6618, 0.9838], ["O", "4e", 0.3675, 0.0317, 0.3293], ["O", "4e", 0.4244, 0.5378, 0.3241], ["O", "4e", 0.4267, 0.2422, 0.4897], ["O", "4e", 0.482, 0.6798, 0.745]], "relaxed_in": "r²SCAN", "starting_structure": "a measured one from the Crystallography Open Database"}, "values": {"gap_slope_with_pressure_meV_per_GPa": 109, "gap_slope_with_log_volume_eV": -6.39, "least_direct_gap_slope_with_log_volume_eV": -6.46, "log_moment_slope_with_log_volume": 0.0, "hydrostatic_bulk_modulus_GPa": 58.7}, "ground_state": {"method": "r²SCAN", "program": "dft", "energy_above_hull_meV_per_atom": 0, "band_gap_eV": 5.36, "magnetic_order": "ferromagnetic", "kind_of_order_is_decided_in_this_method": false}, "notes_on_the_results": {"notes": ["With 2% less and more volume (steps of 0.02 in ln V), and the shape and atoms relaxed, in the same magnetic order, the pressure changes by +1.24 and −1.11 GPa, which is a bulk modulus of 58.7 GPa. Each 1% of volume changes a by 0.41%, b by 0.30% and c by 0.19%, and the angles too.", "The r²SCAN gap changes by +126 meV when squeezed and by −130 meV when stretched, so dE/d ln V is −6.39 eV and dE/dP is 108.9 meV per GPa.", "The least direct gap changes by +127 meV when squeezed and by −131 meV when stretched, so its dE/d ln V is −6.46 eV and its dE/dP is 110.1 meV per GPa.", "The integral of the spin density's size, which is 0.39 μB per atom, changes by 0.00% when squeezed and by 0.00% when stretched, so d ln m/d ln V is 0.00. The net moment doesn't change.", "The remaining notes are on the crystal's structure and ground state.", "The magnetic order is undecided, since the lowest states are too close to rank with confidence."]}, "run_times": {"this_property": ["r²SCAN relaxation in a fixed cell, 7 runs (72 atoms, 48 k-points, spin-polarised): from 3.1 min (4 steps) to 5.8 min (8 steps) on 16 vCPUs (Intel Xeon), summing to 32 min.", "r²SCAN single point with band energies, 3 runs (72 atoms, 48 k-points, bands at 39 k-points, spin-polarised): 2.7 to 3.6 min each on 16 vCPUs (Intel Xeon), summing to 9.4 min.", "Together these used 11 vCPU-hours."]}}